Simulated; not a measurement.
{"formula": "Rb6I5Br", "space_group": "C2/m", "property": "effective masses", "method": {"name": "r²SCAN+rVV10 without spin–orbit coupling or phonons, as the bare bands' conductivity masses, averaged over each edge's carriers at 300 K", "program": "The DFT code and BoltzTraP2 26.3.1", "known_error": "We have no test on bands as narrow as its holes', whose masses depend strongly on the functional, and whose real carriers often hop as small polarons, while in our tests the electrons' masses of 12 semiconductors were 8% off HSE06's."}, "notes": ["A carrier's mass is the harmonic mean over directions.", "The distance to the next band is the least at one k-point, among the states within 0.1 eV of the edge.", "Spin–orbit coupling on its heavy atoms can change the masses markedly.", "The remaining notes are on the crystal's structure and ground state.", "The gap of a halide in r²SCAN+rVV10 is typically 25 to 35% too narrow, by our tests.", "With spin–orbit coupling a gap in r²SCAN+rVV10 is usually too narrow, so it needn't be nearer the real one than the gap without."], "values": {"electron_mass_mₑ": 0.35, "electron_density_of_states_mass_mₑ": 0.35, "effective_density_of_conduction_states_at_300_K_per_cm3": 5.1e+18, "conduction_bottom_at": "Γ", "distance_to_the_next_conduction_band_eV": 1.45, "hole_mass_mₑ": 3.0, "hole_masses_by_direction_mₑ": {"along b": 3.0, "at 4° from a": 3.0, "at 4° from the normal to the ab plane": 3.2}, "hole_density_of_states_mass_mₑ": 5.3, "effective_density_of_valence_states_at_300_K_per_cm3": 3e+20, "valence_top_at": "Γ", "distance_to_the_next_valence_band_eV": 0.0}, "structure": {"cell": {"a": 8.855, "b": 15.332, "c": 8.851, "beta": 109.5}, "sites": [["Rb", "4i", 0.2603, 0, 0.7456], ["Rb", "8j", 0.2418, 0.339, 0.7429], ["I", "2a", 0, 0, 0], ["I", "4g", 0, 0.3293, 0], ["I", "4h", 0, 0.1659, 0.5], ["Br", "2d", 0, 0.5, 0.5]], "relaxed_in": "r²SCAN+rVV10", "starting_structure": "a calculated one from the Alexandria database"}, "ground_state": {"method": "r²SCAN+rVV10", "program": "dft", "energy_above_hull_meV_per_atom": 4, "magnetic_order": "none"}, "notes_on_the_results": {"notes": ["Three bands meet at the valence top, to within 5 meV."]}, "run_times": {"this_property": ["r²SCAN+rVV10 single point with band energies, 6 runs (12 atoms, 3×3×3 k-mesh): from 6 s (bands at 33 k-points) to 36 s (bands at 209 k-points) on 16 vCPUs, summing to 2.0 min.", "BoltzTraP2, band interpolation and Boltzmann transport (12 atoms, 12 bands, 549 irreducible k-points): 18 s on 4 vCPUs (AMD EPYC).", "Together these used 33 vCPU-minutes."]}}